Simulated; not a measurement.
{"reaction": "[ZnHF]2 → 2 ZnHF", "what": "Splitting the dimer of fluorohydridozinc, in the gas", "about": "Each species is calculated as one uncharged molecule in vacuum, in its lowest form found, whatever its form in a real solid, liquid or vapour. Molecules are chosen to fill series, and some have never been made.", "series": ["Splitting the dimer of ZnFZ, in the gas", "Splitting the dimer of ZnHZ, in the gas"], "method": {"program": "The DFT code, in Gaussian basis sets, with all electrons and scalar relativity (X2C).", "structures": "Shapes, conformers and spins were searched with the learned potential OrbMol-v2. The lowest few of each spin were then relaxed in PBE0-D3(BJ), which also gave the harmonic vibrations. That used x2c-TZVPPall on C and H, and the energies' basis on other atoms.", "energies": "Single points on those structures, each with a search for lower electronic states, in x2c-TZVPPall (quadruple zeta from K on) with added diffuse functions, and with no counterpoise correction. Open shells are unrestricted, and so is a singlet where that lowers it. Each species has the spin that is lowest in ωB97M-V, which is the main method. ωB97M(2) is a double hybrid.", "CCSD(T)": "On restricted Hartree–Fock orbitals, in x2c-TZVPPall, plus MP2's change on going to x2c-QZVPPall with added diffuse functions. Hf to Hg instead have cc-pwCVTZ-PP and cc-pwCVQZ-PP, with core potentials. The valence is correlated, with any shells just under it, and the rest is frozen. It isn't extrapolated to a complete basis.", "thermal_terms": "An ideal gas at 1 bar, of rigid rotors with PBE0-D3(BJ)'s unscaled harmonic vibrations. The entropy of modes under about 100 cm⁻¹ is damped by Grimme's formula. Only one conformer counts, so entropies and free energies of floppy molecules are rough. All the methods share these terms, and the spin–orbit shift.", "charges_and_bond_orders": "Intrinsic charges and spin populations come from the DFT code's own form of intrinsic atomic orbitals, and bond orders are Wiberg–Mayer indices in similar orbitals.", "spin_orbit_coupling": "Only degenerate radicals' first-order lowering is counted, from their PBE0 orbitals, or for a free atom from the DFT code's built-in PBE atom."}, "check_against_measurements": "This reaction counts as unchecked, as the check had too few cases like it. On 20 measured enthalpies of splitting dimers (halides of Li, Na, K, Al, Ga, In, Sn and Fe, and Al2Me6), ωB97M-V is off by a mean of 5 kJ/mol (3.1%), and passes the marks that were set beforehand.", "check_of_the_search": "Of 139 random reactions that were searched again, with 2.5 times the effort and other random starts, 0 of 263 species and 2 of 32 saddles came out over 4 kJ/mol lower. The largest fall in a barrier was 41 kJ/mol (13%). The reaction enthalpies moved by a mean of 0.1 kJ/mol (0.04%). That leaves out 1 whose repeat hadn't ended.", "products_less_reactants": {"enthalpy_at_298_K_kJ_per_mol": {"ωB97M-V": 124.3, "PBE0-D3(BJ)": 117.8, "r²SCAN-D4": 126.8, "ωB97M(2)": 122.6, "CCSD(T)": 137.4}, "agreement": "The 5 values agree on its sign. They span 20 kJ/mol, or 16% of ωB97M-V's.", "its_parts_kJ_per_mol": {"ωB97M-V electronic energy": 124.6, "spin–orbit shift": 0.0, "PBE0-D3(BJ) zero-point energy": -0.9, "heating to 298 K": 0.6}, "PBE0-D3(BJ)_entropy_at_298_K_J_per_mol_K": 135, "ωB97M-V_Gibbs_energy_at_1_bar_kJ_per_mol": {"298 K": 84, "500 K": 57, "700 K": 30}, "D3(BJ)_dispersion's_part_of_PBE0's_value_kJ_per_mol": 4.9}, "ceilings_on_the_rate": {"method": "A rough ceiling, as no path was searched: the equilibrium constant, times the rate at which the two products would rejoin if every collision of hard spheres 5 Å across did so, and at most kT/h. A barrier to rejoining, a change of spin or the need to line up makes the real rate lower, perhaps by powers of ten. It's the forward rate alone, in the high-pressure limit, so a small molecule at a reactor's pressure can be far slower, and a surface far faster. The rates aren't checked against measurements, and an error of 10 kJ/mol changes one 8-fold at 300 °C. The methods share their entropies, whose error can be tenfold too, and isn't in the spread.", "200 °C": {"log10_of_the_rate_per_s": {"ωB97M-V": 2.8, "PBE0-D3(BJ)": 3.5, "r²SCAN-D4": 2.5, "ωB97M(2)": 3.0, "CCSD(T)": 1.4}, "spread_across_methods_in_powers_of_ten": 2.2, "in_ωB97M-V": {"set_by": "the products' parting", "ΔH_kJ_per_mol": 123, "log10_of_the_prefactor_of_exp(−ΔH/RT)_per_s": 16.3}}, "300 °C": {"log10_of_the_rate_per_s": {"ωB97M-V": 5.1, "PBE0-D3(BJ)": 5.7, "r²SCAN-D4": 4.9, "ωB97M(2)": 5.3, "CCSD(T)": 3.9}, "spread_across_methods_in_powers_of_ten": 1.8, "in_ωB97M-V": {"set_by": "the products' parting", "ΔH_kJ_per_mol": 122, "log10_of_the_prefactor_of_exp(−ΔH/RT)_per_s": 16.2}}, "400 °C": {"log10_of_the_rate_per_s": {"ωB97M-V": 6.8, "PBE0-D3(BJ)": 7.3, "r²SCAN-D4": 6.6, "ωB97M(2)": 6.9, "CCSD(T)": 5.7}, "spread_across_methods_in_powers_of_ten": 1.5, "in_ωB97M-V": {"set_by": "the products' parting", "ΔH_kJ_per_mol": 121, "log10_of_the_prefactor_of_exp(−ΔH/RT)_per_s": 16.1}}}, "species": [{"species": "[ZnHF]2", "name": "fluorohydridozinc dimer", "formula": "H2F2Zn2", "spin": "singlet", "starts_relaxed": {"by the learned potential": 48, "by DFT, until clearly higher": 3}, "in_PBE0-D3(BJ)": {"bonds_to_the_centre": [{"ligand": "H", "count": 2, "distances_Å": {"Zn–H": 1.506}, "bond_order": 0.72, "relaxed_force_constant_N_per_m": 236, "ligand's_intrinsic_charge_e": -0.44}, {"ligand": "F", "count": 2, "binds": "bridging", "distances_Å": {"Zn–F": [1.935, 1.936]}, "sum_of_those_bonds'_orders": 0.28, "ligand's_intrinsic_charge_e": -0.83}], "angles_degrees": {"F–Zn–F": [80], "F–Zn–H": [140]}, "distance_between_the_centres_Å": 2.962, "bond_order_between_the_centres": 0.0, "centre's_charge_e": {"intrinsic": 1.26, "Bader": 1.06}, "dipole_moment_D": 0.0, "highest_filled_level_eV": -8.84, "orbital_gap_eV": 7.98, "zero_point_energy_kJ_per_mol": 45.5, "entropy_at_298_K_J_per_mol_K": 330, "strongest_harmonic_infrared_bands_[cm⁻¹,km/mol]": [[369, 100], [424, 136], [438, 188], [470, 186], [2010, 133]], "atoms_Å": "Zn 0.000 0.000 0.000; H -0.035 0.806 1.271; F -1.186 -0.601 -1.406; Zn 0.069 -1.586 -2.501; H 0.104 -2.392 -3.772; F 1.256 -0.984 -1.095"}}, {"species": "ZnHF", "name": "fluorohydridozinc", "formula": "HFZn", "spin": "singlet", "starts_relaxed": {"by the learned potential": 8, "by DFT, until clearly higher": 3}, "in_PBE0-D3(BJ)": {"bonds_to_the_centre": [{"ligand": "H", "count": 1, "distances_Å": {"Zn–H": 1.488}, "bond_order": 0.72, "relaxed_force_constant_N_per_m": 251, "ligand's_intrinsic_charge_e": -0.42}, {"ligand": "F", "count": 1, "distances_Å": {"Zn–F": 1.737}, "bond_order": 0.3, "relaxed_force_constant_N_per_m": 399, "ligand's_intrinsic_charge_e": -0.81}], "angles_degrees": {"F–Zn–H": [180]}, "centre's_charge_e": {"intrinsic": 1.24, "Bader": 1.0}, "dipole_moment_D": 2.14, "highest_filled_level_eV": -9.77, "orbital_gap_eV": 9.16, "zero_point_energy_kJ_per_mol": 22.3, "entropy_at_298_K_J_per_mol_K": 233, "strongest_harmonic_infrared_bands_[cm⁻¹,km/mol]": [[490, 158], [677, 65], [2071, 47]], "atoms_Å": "Zn 0.000 0.000 0.000; H -0.849 -1.184 -0.306; F 0.991 1.381 0.357"}}], "notes_on_the_results": {"remarks": ["The dimer is bridged by 2 F."]}, "run_times": ["search over shapes, conformers and spins, with the learned potential OrbMol-v2, 2 runs (3 to 6 atoms): 8 to 31 s each on 4 vCPUs (AMD EPYC, Intel Xeon).", "PBE0-D3(BJ) relaxations and vibrations, in the DFT code, 2 runs (3 to 6 atoms): 49 to 225 s each on 4 vCPUs (AMD EPYC).", "single points in four functionals, with PBE0's charges and bond orders, in the DFT code, 2 runs (3 to 6 atoms): 33 to 60 s each on 4 vCPUs (AMD EPYC).", "CCSD(T) in a triple-zeta basis, and MP2 in a quadruple-zeta one, in the DFT code (6 atoms): 57 s on 8 vCPUs (AMD EPYC).", "CCSD(T) in a triple-zeta basis, and MP2 in a quadruple-zeta one, in the DFT code (3 atoms): 10 s on 4 vCPUs (AMD EPYC)."]}